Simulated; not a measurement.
{"property": "capture of carriers at a defect's level", "host": "α-quartz SiO₂", "formula": "SiO2", "space_group": "P3_221", "defect": "N on a site of O next to Zr on a site of Si", "symbol": "N_O–Zr_Si", "level": "(+1/0)", "series": ["Capture at the levels of N_O–Zr_Si in α-quartz SiO₂", "Capture at the (+1/0) level of N_O in α-quartz SiO₂, alone and with a neighbouring defect", "Capture at the (+1/0) level of Zr_Si in α-quartz SiO₂, alone and with a neighbouring defect"], "method": "Every value is calculated by DFT, and not measured, in our plane-wave PAW DFT code. Each is under its method's name: the screened hybrid HSE06; DD-r²SCAN, which is r²SCAN with a share of 1/ε∞ = 0.417 of unscreened exact exchange; the middle-range hybrid HISS; or plain r²SCAN, whose gap is too narrow. The cell has 144 sites, on r²SCAN's lattice, with one mean-value k-point and smooth cutoffs centred on 510 eV (HSE06 and HISS) and 540 eV (DD-r²SCAN and r²SCAN). Each charge's start came from a search of many sites, shapes and spins in r²SCAN and HSE06, on an earlier build. HSE06 relaxed those starts. To find two states that a downhill path joins, one charge's structure is then given the other charge and relaxed. Each method relaxed both states at those spins, and followed each along the line through the minima, with closed shells kept unpolarised. Lower electronic states were searched for at both minima's structures, and not at the other points. The points take a looser SCF tolerance than the default, which moved a test's energy by under 0.2 meV. Where the carrier leaves its orbital on the defect, the difference of the two curves is extended as a straight line. Levels have Kumagai and Oba's correction (Phys. Rev. B 89, 195205), and count from that method's own band edges. The ions beyond the cell are added, as a second vibration that a point charge displaces, to the relaxation energies, Huang–Rhys factors, light, barriers and cross-sections. Cross-sections follow Alkauskas, Yan and Van de Walle (Phys. Rev. B 90, 075202), on each method's anharmonic curves. All take HSE06's electron–phonon coupling with the bands within 26 meV of the edge, uncorrected for the cell's charge, and a point charge's Sommerfeld factor at HSE06's harmonic mean mass. That analysis is by our own code. There is no spin–orbit coupling, dispersion term, vibrational entropy or narrowing of the gap by vibrations.", "lab_check": {"result": "This kind missed most of the marks that were set before it was compared with measurements. Only its levels passed. The figures are HSE06's, mostly for Si, Ge and GaN, and no gate oxide or silicon nitride was checked.", "levels": "Passed in HSE06 and DD-r²SCAN, and missed in the other two. 55 of 57 were found, and missed by 0.13 eV on average (10% of the gap), and by up to 0.67. DD-r²SCAN's missed by 0.13, HISS's by 0.18 and r²SCAN's by 0.28. Differences within a host missed by 0.14 eV, which is 90% of their mean size, though those over 0.2 eV had the right sign in 93% of pairs. The only three in oxides (Ga₂O₃ and ZnO) were all about 0.4 eV too shallow (34 to 71% of their depth). HSE06's gaps of GaN and AlN are 8% too narrow, and the other hybrids' 5 to 16% too wide. Oxides' gaps may be further off.", "relaxation_energies": "Missed. 20 were too large by 0.17 eV on average (53% of the measured mean), as an offset and not a factor, and the other hybrids' were larger still. In GaN about 0.07 eV of that comes from how the measured ones are defined. Changes within a host were good to 28%, and those over 0.1 eV had the right sign in 96% of pairs. Ten phonon energies were 37% too low, largely as they leave out the ions beyond the cell.", "light": "Missed. All 16 energies were too low, by 0.45 eV on average (17%; DD-r²SCAN's missed by 12% and HISS's by 11%) and by up to 1.3 in ZnO, though changes over 0.2 eV within a host all had the right sign. Ten widths in GaN were within 11% on average, but their order was unreliable.", "cross_sections": "Missed badly. 30 of 44 got a value. The 16 that release under three times their relaxation energy were off by a median factor of 10, and by up to 10⁵. The other 14 were off by a median factor of about 6,000, and by up to 10¹⁰ or more, nearly all too low, as were all 7 at attractive centres.", "barriers": "Missed. The cross-sections' own had a value for only 11, which missed by 0.02 eV on average, or as much as their size. Of the 16 classical barriers on the curves, 8 were under 0.1 eV, and the rest were 0.12 to 2.3 eV. So a high barrier or a small cross-section here doesn't show that the real capture is slow."}, "known_error": "A random sample, of 69 levels of 25 defects, was repeated in HSE06 in a cell about twice as large, at one k-point. In gaps over 2 eV the levels moved by 0.3% of the gap on average, the relaxation energies by 1.5% of their mean and the barriers by 5% of theirs. In narrower gaps those were 1.3%, 7% and 27%, the last mostly in a few cases. Cross-sections typically moved under twofold, but at worst by over 10⁵ (in Ge). By the later, fuller set of those repeats, about one in nine distances between the minima, and one in seven Huang–Rhys factors, moved by 10% or more. Searching 26 crossings in all coordinates changed their barriers by about 20% of their mean, and lowered 5 by over 0.1 eV. In a small cell, VASP's HSE06 repeated 172 sums of the two relaxation energies to 0.3% of their mean in the wider gaps, and to 0.5% in the narrower. In one more it ended in another electronic state, and was 55% higher. A barrier that rests on an extended curve is rough. Searching 61 defects again, with three times the random moves, found a lower state at 7 of their 183 stable charges (4%).", "definitions": "Q is the mass-weighted distance along the straight line from the higher charge's minimum (x = 0) to the lower's (x = 1). A charge's relaxation energy is its energy at the other's structure above its own minimum. Its phonon energy is from the cell's curvature along Q about that minimum, and its Huang–Rhys factor counts the phonons in its relaxation. A barrier on the curves is the least classical energy at which the two states meet, with the carrier at its band's edge. Tunnelling or a crossing off the line can make a real activation energy far lower, and a repulsive centre's field adds to it. Marcus's is (released − λ)²/4λ, for the mean relaxation energy λ, where the two are within twofold. A capture is inverted if it releases more than the final charge's relaxation energy. Light's energies are vertical ones, between the level and that band's edge. They're given where they lie in the gap and both charges keep the carrier on the defect, and don't show that it glows. A width is at half height, for a Gaussian. It takes one vibration along the line for all those in the cell, and so is narrower than they would give wherever soft and stiff ones both take part. A cross-section is for direct capture by many phonons alone, into one final structure, and is the coefficient over √(3kT/m), with the density-of-states mass. It leaves out capture through excited or hydrogen-like states, other vibrations, Auger capture and light, so a real one can be far larger. The carrier is taken to be in its band, though many oxides trap holes by themselves. A host's atom between the sites, with an empty site beside it, has sometimes just swung aside by about 1 Å, with its bonds whole. A small v is a vacancy.", "notes_with_values_in_HSE06_unless_they_name_another_method": ["Some of these results are doubtful; see the notes after them."], "band_gap_eV": {"HSE06": 7.82, "DD-r²SCAN": 10.58, "HISS": 8.97, "r²SCAN": 6.61}, "level_above_valence_band_eV": {"HSE06": 1.78, "DD-r²SCAN": 3.12, "HISS": 2.38, "r²SCAN": 0.78}, "distance_between_the_minima_u½Å": {"HSE06": 17.97, "DD-r²SCAN": 18.52, "HISS": 18.44, "r²SCAN": 17.56}, "longest_move_of_an_atom_Å": {"HSE06": 1.33, "DD-r²SCAN": 1.34, "HISS": 1.35, "r²SCAN": 1.3}, "part_of_each_relaxation_energy_from_ions_beyond_the_cell_eV": 0.33, "states": [{"charge": 1, "net_spin_μB": 0, "structure_in_HSE06": "One N lies 0.66 Å from a 2-fold site of O, with 1 O at 1.44 Å, 1 Si at 1.72 Å and 1 Zr at 2.04 Å. One Zr lies between the sites, with 6 O at 1.89 to 2.69 Å and 1 N at 2.04 Å. A 4-fold site of Si is empty, 1.63 Å from the N and 1.49 Å from the Zr. Those two atoms are 2.04 Å apart.", "relaxation_energy_eV": {"HSE06": 2.47, "DD-r²SCAN": 2.84, "HISS": 2.83, "r²SCAN": 1.84}, "phonon_energy_meV": {"HSE06": 46, "DD-r²SCAN": 46, "HISS": 47, "r²SCAN": 43}, "Huang_Rhys_factor": {"HSE06": 49.0, "DD-r²SCAN": 58.0, "HISS": 56.0, "r²SCAN": 37.0}}, {"charge": 0, "net_spin_μB": 1, "structure_in_HSE06": "One N lies 0.50 Å from a 2-fold site of O, with 1 Si at 1.69 Å and 1 Zr at 2.02 Å. One Zr lies on a 4-fold site of Si, with 3 O at 1.92 to 1.93 Å and 1 N at 2.02 Å. Those two atoms are 2.02 Å apart.", "relaxation_energy_eV": {"HSE06": 5.18, "DD-r²SCAN": 5.59, "HISS": 5.37, "r²SCAN": 5.19}, "phonon_energy_meV": {"HSE06": 29, "DD-r²SCAN": 29, "HISS": 29, "r²SCAN": 28}, "Huang_Rhys_factor": {"HSE06": 170.0, "DD-r²SCAN": 190.0, "HISS": 180.0, "r²SCAN": 180.0}}], "electron_capture": {"reaction": "N_O–Zr_Si(+1) + e⁻ → N_O–Zr_Si(0)", "centre": "attractive", "energy_released_eV": {"HSE06": 6.04, "DD-r²SCAN": 7.46, "HISS": 6.59, "r²SCAN": 5.83}, "barrier_rests_on_an_extended_curve_in": "HSE06, DD-r²SCAN, HISS and r²SCAN", "barrier_on_the_curves_eV": {"HSE06": 0.01, "HISS": 0.02, "r²SCAN": 0.01}, "Marcus's_barrier_eV": {"DD-r²SCAN": 0.63, "HISS": 0.38}, "emitted_light_eV": {"HSE06": 0.86, "DD-r²SCAN": 1.87, "HISS": 1.22, "r²SCAN": 0.64}, "absorbed_light_that_frees_the_carrier_eV": {"DD-r²SCAN": 10.3}, "no_cross_section": "No usable electron–phonon coupling was obtained."}, "hole_capture": {"reaction": "N_O–Zr_Si(0) + h⁺ → N_O–Zr_Si(+1)", "centre": "neutral", "energy_released_eV": {"HSE06": 1.78, "DD-r²SCAN": 3.12, "HISS": 2.38, "r²SCAN": 0.78}, "barrier_rests_on_an_extended_curve_in": "r²SCAN", "barrier_on_the_curves_eV": {"HSE06": "not found, as too few points count", "DD-r²SCAN": 0.05, "r²SCAN": "1.8 to over 2.5, by where the extension begins"}, "Marcus's_barrier_eV": {"DD-r²SCAN": 0.07, "HISS": 0.18}, "emitted_light_eV": {"DD-r²SCAN": 0.28}, "absorbed_light_that_frees_the_carrier_eV": {"HSE06": 6.96, "DD-r²SCAN": 8.71, "HISS": 7.76, "r²SCAN": 5.97}, "no_cross_section": "No usable electron–phonon coupling was obtained."}, "agreement_between_methods": {"the_level_lies": {"in the gap's lower half": "HSE06, DD-r²SCAN, HISS and r²SCAN"}, "the_lower_barrier_on_the_curves_is": {"the hole's": "DD-r²SCAN", "the electron's": "HISS"}, "the_electron's_capture_is": {"inverted": "HSE06, DD-r²SCAN, HISS and r²SCAN"}, "the_hole's_capture_is": {"not inverted": "HSE06, HISS and r²SCAN", "inverted": "DD-r²SCAN"}, "range_of_λ_among_the_hybrids_as_percent_of_its_mean": 10}, "atoms_in_HSE06": {"orbital_that_takes_the_carrier": "By Löwdin's projections at x = 0.4 and one k-point, which can make like atoms differ, it has 43% on N1 (mostly p), 35% on O1 (mostly p) and 5% on O6 (mostly p), and 1% on the half of the atoms that is furthest from the defect.", "bonds_and_near_distances_that_change_most_Å_from_+1_to_0": ["O1–N1 1.439 → 3.267", "O6–Zr1 2.570 → 4.255", "O5–Zr1 2.450 → 3.998", "O4–Zr1 2.333 → 3.513", "O1–Zr1 2.687 → 1.926", "Si1–O6 1.704 → 1.612"], "columns": "atom | place at x = 0, in Å from the defect's middle | move to x = 1, in Å | moments at x = 0 and 1, in μB | Bader charges likewise", "nearest_atoms": ["N1 | -0.98 0.54 0.12 | 0.57 0.66 -0.52 | 0.00 0.76 | -1.17 -1.42", "Zr1 | 0.93 0.16 -0.47 | -0.74 -0.73 0.83 | 0.00 0.07 | 2.64 2.64", "O1 | -1.28 -0.70 0.78 | 0.29 -0.48 0.97 | 0.00 0.01 | -1.02 -1.50", "Si1 | -1.72 1.26 -1.26 | 0.15 0.27 -0.35 | 0.00 0.06 | 3.29 3.30", "O2 | 0.50 -1.54 -1.25 | -0.34 -0.33 0.19 | 0.00 0.01 | -1.46 -1.50", "O3 | 1.77 -0.42 1.13 | 0.20 0.13 -0.09 | 0.00 0.00 | -1.46 -1.50", "O4 | 2.65 0.06 -2.05 | -0.01 0.03 -0.02 | 0.00 0.00 | -1.66 -1.68", "O5 | 2.47 2.06 -0.64 | 0.16 0.31 -0.16 | 0.00 0.00 | -1.66 -1.68", "O6 | -0.30 1.76 -2.06 | -0.41 0.28 -0.81 | 0.00 0.03 | -1.66 -1.67"]}, "curves_in_HSE06": {"columns": "x | Q in u½Å | the cell's energy in eV above its own minimum, of N_O–Zr_Si(+1) | of N_O–Zr_Si(0). Brackets mark a point that the curve leaves out, as one charge's electrons are changing their state there or before it, and a dash one that wasn't obtained.", "points": ["-0.16 | -2.93 | 2.645 | (7.657)", "-0.13 | -2.26 | 1.434 | (6.438)", "-0.09 | -1.56 | 0.626 | (5.624)", "-0.05 | -0.93 | 0.205 | (5.183)", "0.00 | 0.00 | 0.000 | (4.847)", "0.10 | 1.80 | 0.578 | 4.274", "0.20 | 3.59 | 1.947 | 3.855", "0.30 | 5.39 | 3.634 | 4.046", "0.40 | 7.19 | 5.122 | 4.459", "0.50 | 8.99 | (5.804) | 4.538", "0.60 | 10.78 | (5.458) | 3.916", "0.70 | 12.58 | (4.542) | 2.618", "0.80 | 14.38 | (3.459) | 1.324", "0.90 | 16.18 | (2.570) | 0.360", "1.00 | 17.97 | (2.134) | 0.000", "1.06 | 19.10 | (2.157) | 0.141", "1.13 | 20.31 | (2.441) | 0.589", "1.20 | 21.62 | (3.032) | 1.381", "1.28 | 23.07 | (3.988) | 2.575"]}, "host_crystal": {"primitive_cell_Å": ["4.9192 0.0000 0.0000", "-2.4596 4.2602 0.0000", "0.0000 0.0000 5.4160"], "supercell_matrix": [[-2, 1, 0], [-2, -3, 0], [2, 1, 2]], "nearest_image_Å": 13, "means_over_directions_in_r²SCAN": {"optical_permittivity": 2.4, "static_permittivity": 4.5, "mean_longitudinal_optical_phonon_meV": 124}, "masses_of_one_band_and_valley_in_HSE06": {"electron": {"density_of_states": 0.49, "harmonic_mean": 0.49}, "hole": {"density_of_states": 4.2, "harmonic_mean": 3.0}}}, "notes_on_the_results": {"notes_with_values_in_HSE06_unless_they_name_another_method": ["In N_O–Zr_Si(+1), Zr has left its site.", "At the other charge's structure N_O–Zr_Si(+1) has a lower electronic state than the one whose values are given: by 1.03 eV in HSE06 (net spin 2 μB), 1.63 eV in DD-r²SCAN (net spin 2 μB), 1.32 eV in HISS (net spin 2 μB) and 0.80 eV in r²SCAN (net spin 2 μB).", "In the search for starts this pair at 0 lay above its separated parts at every Fermi level, so there it isn't bound, and would last only while they can't move.", "In HSE06, DD-r²SCAN, HISS and r²SCAN the carrier changes its orbital on the defect between the minima. The curves keep to one orbital, so barriers beyond that change are less sure.", "In HSE06, DD-r²SCAN, HISS and r²SCAN a curve has a hump between the minima, so the straight line is a poor path, and its barriers, phonon energies and cross-sections may be far off.", "A level that involves a strongly relaxed state can depend on the cell. "]}, "run_times": ["HSE06 relaxation and search for lower electronic states in our DFT code, 3 runs (144 atoms): 20 to 35 s each on one H100.", "HSE06 in our DFT code: both charges' relaxations, the points of both curves, and the searches for lower electronic states (144 atoms): 224 s on one H100.", "HSE06 relaxation of the perfect supercell, and band edges in the primitive cell, in our DFT code (144 atoms): 15 s on one H200.", "HSE06 electron–phonon couplings with the band edges in our DFT code (144 atoms): 50 s on one H100.", "DD-r²SCAN in our DFT code: both charges' relaxations, the points of both curves, and the searches for lower electronic states (144 atoms): 452 s on one H100.", "DD-r²SCAN relaxation of the perfect supercell, and band edges in the primitive cell, in our DFT code (144 atoms): 14 s on one H200.", "HISS in our DFT code: both charges' relaxations, the points of both curves, and the searches for lower electronic states (144 atoms): 309 s on one H100.", "HISS relaxation of the perfect supercell, and band edges in the primitive cell, in our DFT code (144 atoms): 24 s on one H200.", "r²SCAN in our DFT code: both charges' relaxations, the points of both curves, and the searches for lower electronic states (144 atoms): 1,014 s on 32 vCPUs (AMD EPYC 9755).", "r²SCAN relaxation of the perfect supercell, and band edges in the primitive cell, in our DFT code (144 atoms): 10 s on 32 vCPUs (AMD EPYC)."]}